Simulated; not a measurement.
{"formula": "ScMnCoSi2", "space_group": "I-4m2", "property": "magnetic moments under pressure", "method": {"name": "r²SCAN, from cells of slightly less and more volume with the shape and atoms relaxed, at 0 K", "program": "dft", "known_error": "In our tests of r²SCAN on three strongly magnetic metals, the net moment's fall with pressure was within 12% of the measured one in two of them, but three times too small in YFe₂, and in 29 crystals whose d ln m/d ln V was 1 or more, another meta-GGA found no magnetic order in half, and typically differed by a factor of two in the rest."}, "notes": ["The remaining notes are on the crystal's structure and ground state.", "r²SCAN puts the magnetic metals Cr, Fe and Co too low in energy beside many of their compounds, so one that has been made can seem unstable, most of all where that element is among its competing phases.", "r²SCAN can give a metal moments that are too large, or that the real one lacks, and can choose the wrong order."], "structure": {"cell": {"a": 3.745, "c": 10.166}, "sites": [["Sc", "2a", 0, 0, 0], ["Mn", "2c", 0, 0.5, 0.25], ["Co", "2d", 0, 0.5, 0.75], ["Si", "4e", 0, 0, 0.3862]], "relaxed_in": "r²SCAN", "starting_structure": "a calculated one from the Open Quantum Materials Database"}, "values": {"log_moment_slope_with_log_volume": 1.08, "hydrostatic_bulk_modulus_GPa": 140}, "ground_state": {"method": "r²SCAN", "program": "dft", "energy_above_hull_meV_per_atom": 26, "magnetic_order": "ferromagnetic"}, "notes_on_the_results": {"notes": ["With 2% less and more volume (steps of 0.02 in ln V), and the shape and atoms relaxed, in the same magnetic order, the pressure changes by +2.93 and −2.68 GPa, which is a bulk modulus of 140 GPa. Each 1% of volume changes a by 0.36% and c by 0.27%.", "The integral of the spin density's size, which is 0.89 μB per atom, changes by −2.17% when squeezed and by +2.15% when stretched, so d ln m/d ln V is 1.08. The net moment changes by −0.039 and +0.039 μB per formula unit."]}, "run_times": {"this_property": ["r²SCAN relaxation in a fixed cell, 5 runs (5 atoms, 1,200 k-points, spin-polarised): from 7 s (1 step) to 19 s (3 steps) on 16 vCPUs (AMD EPYC), summing to 58 s."]}}